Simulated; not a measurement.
{"formula": "LaAg2MnCl8", "space_group": "P-1", "property": "magnetic ground state among collinear orders", "method": {"name": "r²SCAN+U+rVV10 (U = 1.7 eV on Mn)", "program": "dft", "known_error": "On oxides and halides with a U in our tests, it told rightly whether a magnet has a net moment or is an antiferromagnet in 158 of 184, missed measured ordered moments by 0.3 μB on average, and gave an order to 10 of 11 that really have none. Its competing phases and elements may have used any of our builds. Put on one zero, their energies agreed within 0.13 meV per atom in nine of ten, but about one magnetic run in fifty ended in another state."}, "notes": ["The moments are spins alone, and a site's is that within a sphere whose radius is about 0.4 of its atom's shortest bond.", "A label such as Cl1 counts that element's sites, in the structure's order.", "In our tests on five chlorides and bromides, the gap in r²SCAN with a U was up to 1.5 eV too narrow."], "caution": "Some of these results are doubtful; see the notes after them.", "values": {"magnetic_order": "ferromagnetic", "kind_of_order_is_decided_in_this_method": false, "net_moment_μB_per_formula_unit": 4.0, "magnetisation_T": 0.16, "site_moments_μB": {"Mn": 3.83, "Cl1": -0.03, "Cl2": -0.06, "Cl3": 0.03}, "list_of_orders": [{"order": "spins opposed in none of the Mn–Mn pairs at 6.12 Å, none at 6.42 Å and all at 8.11 Å", "energy_meV_per_magnetic_atom": -0.2}, {"order": "parallel spins", "energy_meV_per_magnetic_atom": 0}, {"order": "spins opposed in all of the Mn–Mn pairs at 6.12 Å, all at 6.42 Å and none at 8.11 Å", "energy_meV_per_magnetic_atom": 0.8}, {"order": "spins opposed in all of the Mn–Mn pairs at 6.12 Å, none at 6.42 Å and none at 8.11 Å", "energy_meV_per_magnetic_atom": 1.2}]}, "structure": {"cell": {"a": 6.119, "b": 6.42, "c": 8.109, "alpha": 88.91, "beta": 107.95, "gamma": 102.63}, "sites": [["Ag", "2i", 0.2465, 0.5235, 0.7761], ["La", "1a", 0, 0, 0], ["Mn", "1b", 0, 0, 0.5], ["Cl", "2i", 0.2125, 0.8688, 0.3424], ["Cl", "2i", 0.2221, 0.3377, 0.5013], ["Cl", "2i", 0.2924, 0.9368, 0.8016], ["Cl", "2i", 0.2593, 0.4147, 0.0845]], "relaxed_in": "r²SCAN+U+rVV10 (U = 1.7 eV on Mn)", "starting_structure": "a calculated one from the Alexandria database"}, "ground_state": {"method": "r²SCAN+U+rVV10", "program": "dft", "energy_above_hull_meV_per_atom": 95}, "notes_on_the_results": {"notes": ["By their coarse meshes of k-points, the list's energies can be several meV off.", "The magnetic order is undecided, since the lowest states are too close to rank with confidence. One of them has opposed spins and no net moment, and the values are for another.", "No state is clearly lower than this one, of those found from 12 collinear starts. The list's distances and energies, per Mn, are from rougher runs with fewer k-points, on the structure relaxed from parallel spins. With the full k-points, and relaxed only where that promised a gain, the best other state lies 0.2 meV per Mn lower. That is so slight that parallel spins are shown by convention. In the rougher runs, an opposed order at +2.1 meV per Mn has a gap in r²SCAN+U+rVV10 that is 0.10 eV wider than parallel spins'. The list leaves out further states, from +1.3 up.", "The electrons with a U may settle in several states, and this is the lowest that a search found in this cell."]}}